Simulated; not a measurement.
{"formula": "AlP", "space_group": "P6_3/mmc", "property": "surface energy and work function", "of": {"face": "(0 0 0 1)", "termination": "half a plane of P, with Al at 1.43 Å beneath it as cut"}, "method": {"name": "r²SCAN on a slab", "program": "dft", "known_error": "In our r²SCAN tests, work functions were 0.2 eV too low on average and up to 0.7 (37 faces of 16 crystals), and five elements' mean surface energies within 21% of measurement; compounds' are untested."}, "notes": ["The surface stress is rough: in our test on one face of a metal, it went from 0.8 to 1.9 N/m with the mesh and the thickness.", "The cut leaves half of one plane on each side, and a face that ends in a whole plane can have very different values.", "The cut breaks 26.8 Al–P (2.52 Å) and 8.9 Al–Al (2.85 Å) bonds per nm², for the two new faces together.", "The slab is bare and stoichiometric. A learned potential (PET-OMat) chose its cut and starting positions, from which r²SCAN relaxed it. A reconstruction may have been missed, and no other thickness was tried."], "values": {"surface_energy_J_per_m2": 1.09, "work_function_eV": 5.82, "tensile_surface_stress_averaged_over_directions_N_per_m": 0.4, "outer_atoms_move_out_from_slab_middle_A": {"P": 0.08}}, "structure": {"cell": {"a": 3.598, "c": 5.705}, "sites": [["Al", "2a", 0, 0, 0], ["P", "2c", "1/3", "2/3", 0.25]], "relaxed_in": "r²SCAN", "starting_structure": "a calculated one from the Materials Cloud three-dimensional crystals database, as copied in the data set Massive Atomic Diversity", "slab": {"atoms": 24, "thickness_A": 17.1, "surface_cell": {"a": 3.6, "b": 6.23, "gamma": 90.0}}}, "ground_state": {"method": "r²SCAN", "program": "dft", "energy_above_hull_meV_per_atom": 309, "magnetic_order": "none"}, "notes_on_the_results": {"notes": ["The remaining notes are on the crystal's structure and ground state.", "The crystal lies 309 meV per atom above another structure of this formula, a measured one (COD 9008831) in space group F-43m."]}, "run_times": {"this_property": ["The learned potential PET-OMat, first guess at the structure, which DFT may not use (4 atoms): 9 s on 4 vCPUs (AMD EPYC).", "The learned potential PET-OMat, screening and relaxations of candidate slabs, 3 runs (at most 112 atoms): from 24 s (1 face) to 2.9 min (13 faces) on 16 vCPUs, summing to 4.0 min.", "r²SCAN relaxation in a fixed cell (28 atoms, 42 k-points, cell with vacuum, 5 steps): 4 s on one H100 GPU.", "r²SCAN relaxation in a fixed cell (24 atoms, 66 k-points, cell with vacuum, 5 steps): 21 s on 16 vCPUs (AMD EPYC).", "r²SCAN single point, 2 runs: 15 s (4 atoms, 3,330 k-points) and 52 s (28 atoms, 90 k-points, cell with vacuum) on 4 vCPUs (AMD EPYC).", "r²SCAN single point, 2 runs: 5 s (8 atoms, 1,728 k-points) and 28 s (24 atoms, 144 k-points, cell with vacuum) on 16 vCPUs (AMD EPYC).", "r²SCAN relaxation in a fixed cell, 2 runs (20 atoms, 77 k-points, cell with vacuum): 13 s (5 steps) and 25 s (9 steps) on 16 vCPUs (AMD EPYC).", "r²SCAN single point, 2 runs (20 atoms, 160 k-points, cell with vacuum): 16 to 22 s each on 16 vCPUs (AMD EPYC).", "r²SCAN single point (4 atoms, 3,360 k-points): 26 s on 4 vCPUs (AMD EPYC).", "Together these used 1.7 vCPU-hours and 4 s of an H100.", "These runs were for 4 cuts of its faces together."]}}